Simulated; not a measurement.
{"formula": "Fr3PuO4(OH)2·3H2O", "space_group": "C2/c", "property": "Bader charges", "method": {"name": "r²SCAN+U (U = 1 eV on Pu), with Bader's analysis of the density", "program": "our DFT code", "known_error": "In our tests on over 100 crystals, our DFT code's and VASP's mean charges of an element differed by 0.01 e in the median, and by about 0.3 e at most, in perchlorates, where our DFT code's match a calculation with all the electrons."}, "notes": ["Sites are numbered by element in the order of the structure's list, and are given only where an element's atoms differ by 0.05 e or more.", "A Bader charge is not an oxidation state: in a salt it's usually smaller, and in an alloy it also counts how the atoms share the space.", "Our own script averages the atoms' charges, and gives any maximum of the density on a bond between two like atoms of a non-metal or metalloid to those atoms.", "The values leave out spin–orbit coupling.", "The remaining notes are on the crystal's structure and ground state.", "Nearly all the compounds of Fr from which the hull is built are copies of like elements' compounds, so a missing competing phase is likelier than usual.", "With spin–orbit coupling a gap in r²SCAN+U is usually too narrow, so it needn't be nearer the real one than the gap without.", "r²SCAN+U can choose the wrong magnetic order, or give one to a crystal that really has none."], "caution": "The crystal's structure or ground state is in some doubt; see the notes after the results.", "values": {"mean_charges_e": {"Fr": 0.91, "Pu": 2.75, "O": -1.14, "H": 0.6}, "charges_of_unlike_sites_e": {"O1": -1.32, "O2": -1.29, "O3": -1.26, "O4": -0.98, "O5": -0.96, "H1": 0.63, "H2": 0.62, "H3": 0.55, "H4": 0.6}, "mean_basin_volumes_Å3": {"Fr": 38.7, "Pu": 13.7, "O": 17.3, "H": 2.1}}, "structure": {"cell": {"a": 12.717, "b": 11.717, "c": 8.121, "beta": 92.42}, "sites": [["Fr", "4e", 0, 0.0647, 0.25], ["Fr", "8f", 0.1983, 0.4102, 0.4529], ["Pu", "4c", 0.25, 0.25, 0], ["O", "4e", 0, 0.5246, 0.25], ["O", "8f", 0.0699, 0.1854, 0.5861], ["O", "8f", 0.0795, 0.3403, 0.9911], ["O", "8f", 0.1874, 0.1268, 0.8852], ["O", "8f", 0.2228, 0.1819, 0.2001], ["H", "8f", 0.0125, 0.2424, 0.5674], ["H", "8f", 0.0305, 0.4234, 0.8367], ["H", "8f", 0.0609, 0.3804, 0.0896], ["H", "8f", 0.0958, 0.19, 0.7003]], "relaxed_in": "r²SCAN+U (U = 1 eV on Pu)", "starting_structure": "a guess, made by putting other elements into another crystal's structure, with its cell estimated from like compounds, by learned potentials and a fit to DFT's volumes"}, "ground_state": {"method": "r²SCAN+U", "program": "our DFT code", "energy_above_hull_meV_per_atom": 0, "magnetic_order": "ferromagnetic", "kind_of_order_is_decided_in_this_method": false}, "notes_on_the_results": {"notes": ["The remaining notes are on the crystal's structure and ground state.", "The ground state's moments on plutonium are the spins alone, without the orbital moments that spin–orbit coupling brings. The real moments on plutonium, and their order, may be quite different, or they may vanish.", "The magnetic order is undecided, since the lowest states are too close to rank with confidence. The spins lie 7.1 Å or more apart and hardly couple, so they would be paramagnetic at all but the lowest temperatures.", "The ground state's band edges weren't searched for again with spin–orbit coupling, so its gap with that may be too wide."]}, "run_times": {"this_property": ["Our DFT code, r²SCAN+U single point with Bader charges (42 atoms, 75 k-points, spin-polarised): 99 s on 16 vCPUs (Intel Xeon)."]}}